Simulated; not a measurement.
{"property": "how strain changes a point defect's energies", "host": "rock-salt TaC", "formula": "TaC", "defect": "Fe on a site of Ta", "symbol": "Fe_Ta", "method": "Plane-wave PAW DFT, in a supercell of 128 sites with 6×6×6 k-points, Methfessel–Paxton smearing of 0.2 eV and the defect's own symmetry, at 0 K and without vibrations, dispersion or spin–orbit coupling. It started on that site and was rattled and relaxed, and no other site was searched. PBEsol relaxed the atoms to 0.005 eV/Å without strain, and to 0.01 at each strain of the series. r²SCAN and RPBE each moved the atoms again, without strain. Each method has its own lattice and elastic constants, and its cutoff's middle is 390 eV in PBEsol, 570 eV in r²SCAN and 390 eV in RPBE. Each relaxed cell was searched for lower electronic states of that symmetry. A strained one starts from the unstrained structure and magnetic order, so another form may come lower under strain. Dipoles come from the stress less the perfect supercell's, averaged over the defect's own symmetry.", "known_error": "On about 4×4×4 k-points the main method (PBEsol, or RPBE in Fe, Co and Ni) missed 63 measured volumes of solutes and vacancies in elemental metals by just over 25% of their mean size on average, with every clear sign right, which narrowly fails a mark that was set beforehand. It was worst in iron and for both vacancies that were checked, whose contractions came out about twice the measured ones. No compound was checked. The series' departures from straight lines depend on the k-mesh, and are unsure.", "definitions": "Strain and stress are positive in tension. The conventional cell's a lies along x and its b in the plane of x and y, and tensors are listed as xx, yy, zz, yz, xz and xy. The elastic dipole is minus the formation energy's slope in the strain, with the atoms' chemical potentials fixed. The relaxation volume is that energy's slope in the pressure, where 1 Å³ is 6.24 meV/GPa. It's the crystal's change of volume at a fixed number of sites. An atom's listed neighbours are only its nearest, and may leave out bonds that are over about a tenth longer. Under biaxial strain the crystal is a film on the named plane with a free face, and under uniaxial stress a bar along the named direction with free sides, both by linear elasticity.", "notes": ["At a biaxial strain of -2% in PBEsol, the defect may have changed its form, as its spin moved."], "host_crystal": {"space_group": "Fm-3m", "a_b_c_Å": {"PBEsol": [4.439, 4.439, 4.439], "r²SCAN": [4.462, 4.462, 4.462], "RPBE": [4.495, 4.495, 4.495]}, "volume_per_atom_Å3": {"PBEsol": 10.93, "r²SCAN": 11.1, "RPBE": 11.36}, "bulk_modulus_GPa": {"PBEsol": 341, "r²SCAN": 336, "RPBE": 310}, "elastic_constants_in_PBEsol_GPa": {"C11": 774, "C12": 125, "C44": 185}}, "structure_in_PBEsol": {"point_group_within_0.04_Å": "m-3m", "in_words": "One Fe has 6 C at 2.21 Å, and lies on a site of Ta, which in the perfect crystal has 6 neighbours at a mean 2.22 Å. The largest moments, in μB, are 2.60 on Fe.", "nearest_atoms_Å": ["Fe 0.00 0.00 0.00", "C 2.21 0.00 0.00", "C 0.00 0.00 -2.21", "C 0.00 0.00 2.21", "C 0.00 -2.21 0.00", "C 0.00 2.21 0.00", "C -2.21 0.00 0.00"]}, "change_in_the_cell's_moment_μB": {"PBEsol": 2.9, "r²SCAN": 3.8, "RPBE": 3.3}, "guest's_moment_μB": {"PBEsol": 2.6, "r²SCAN": 3.3, "RPBE": 2.9}, "Bader_charges_and_volumes_in_PBEsol": "Fe +0.95 e and 9.1 Å³; the perfect host's C -1.86 e and 10.9 Å³; the perfect host's Ta +1.86 e and 10.9 Å³", "elastic_dipole_eV": {"PBEsol": [-5.4, -5.4, -5.4, 0.0, 0.0, 0.0], "r²SCAN": [-3.4, -3.4, -3.4, 0.0, 0.0, 0.0], "RPBE": [-3.7, -3.7, -3.7, 0.0, 0.0, 0.0]}, "relaxation_volume_Å3": {"PBEsol": -2.5, "r²SCAN": -1.6, "RPBE": -1.9}, "slopes_of_the_formation_energy": {"meV_per_%_of_biaxial_strain": {"(0 0 1)": {"PBEsol": 91, "r²SCAN": 56, "RPBE": 60}}, "meV_per_%_of_strain_under_uniaxial_stress": {"[1 0 0]": {"PBEsol": 39, "r²SCAN": 24, "RPBE": 26}}}, "agreement_of_the_methods": "Each of the defect's volumes and slopes has 3 methods. Of the 3 that aren't close to zero, they agree on every sign, and their range is a median 38% of the largest size.", "series_in_PBEsol": {"hydrostatic_pressure": {"volume_change_%": [-1.5, 0.0, 1.5], "pressure_GPa": [5.29, 0.0, -4.95], "defect": {"change_in_formation_energy_meV": [-88, 0, 75], "mean_distance_from_Fe_to_its_6_nearest_C_Å": [2.192, 2.21, 2.226]}}, "biaxial_strain_on_(0 0 1)": {"strain_%": [-2.0, -1.0, 0.0, 1.0, 2.0], "stress_GPa": [-19.39, -9.12, 0.0, 8.07, 15.18], "volume_change_per_unit_strain": 1.68, "defect": {"change_in_formation_energy_meV": [-294, -116, 0, 70, 107], "mean_distance_from_Fe_to_its_6_nearest_C_Å": [2.163, 2.189, 2.21, 2.228, 2.246]}}, "uniaxial_stress_along_[1 0 0]": {"strain_%": [-1.0, 0.0, 1.0], "stress_GPa": [-7.78, 0.0, 7.0], "volume_change_per_unit_strain": 0.72, "defect": {"change_in_formation_energy_meV": [-51, 0, 27], "mean_distance_from_Fe_to_its_6_nearest_C_Å": [2.201, 2.21, 2.218]}}}, "run_times": ["PBEsol relaxation, in the DFT code (128 atoms): 236 s on 32 vCPUs (AMD EPYC).", "PBEsol relaxation and search for lower states of the perfect supercell, in the DFT code (128 atoms): 142 s on 32 vCPUs (Intel Xeon).", "PBEsol relaxation and search for lower states, in the DFT code (128 atoms): 1,440 s on 32 vCPUs (Intel Xeon).", "PBEsol relaxations and searches for lower states under strain of the perfect supercell, in the DFT code, 3 runs (128 atoms): 517 to 1,836 s each on 32 vCPUs (AMD EPYC, Intel Xeon).", "PBEsol relaxations and searches for lower states under strain, in the DFT code, 3 runs (128 atoms): 2,863 to 4,983 s each on 32 vCPUs (AMD EPYC, Intel Xeon).", "PBEsol relaxations and searches for lower states under strain, in the DFT code, in which at least one calculation stopped for want of memory, 2 runs (128 atoms): 629 to 868 s each on 32 vCPUs (AMD EPYC 9755, Intel Xeon).", "r²SCAN relaxation and search for lower states of the perfect supercell, in the DFT code (128 atoms): 641 s on 32 vCPUs (Intel Xeon).", "r²SCAN relaxation and search for lower states, in the DFT code (128 atoms): 485 s on 32 vCPUs (AMD EPYC 9755).", "RPBE relaxation and search for lower states of the perfect supercell, in the DFT code (128 atoms): 167 s on 32 vCPUs (Intel Xeon).", "RPBE relaxation and search for lower states, in the DFT code (128 atoms): 311 s on 32 vCPUs (AMD EPYC 9755)."]}